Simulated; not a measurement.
{"formula": "SiO2", "space_group": "I4/mcm", "property": "electric field gradients and quadrupole couplings", "method": {"name": "r²SCAN", "program": "dft", "known_error": "In our tests on 74 crystals, 83 quadrupole couplings of various elements lay typically 10% from the measured ones, and within 25% four times in five, though small ones can be far off."}, "notes": ["The gradients are for atoms at rest. Vzz is the tensor's principal value of largest size. A coupling is the size of eQVzz/h, for the isotope's tabulated quadrupole moment Q (Stone, IAEA, INDC(NDS)-0833, 2021). A site's number counts its element's sites in the structure's order.", "The remaining notes are on the crystal's structure and ground state.", "The gap in r²SCAN is typically 20 to 30% too narrow, by our tests."], "caution": "Some of these results are doubtful; see the notes after them.", "structure": {"cell": {"a": 10.121, "c": 8.546}, "sites": [["Si", "16l", 0.1448, 0.6448, 0.1875], ["O", "8e", 0.25, 0.25, 0.25], ["O", "8h", 0.1442, 0.6442, 0], ["O", "16j", 0.3149, 0, 0.25]], "relaxed_in": "r²SCAN", "starting_structure": "a calculated one from the Open Quantum Materials Database"}, "values": {"sites": {"Si": {"Vzz_1e21_V_per_m2": -0.48, "asymmetry": 0.82}, "O1": {"Vzz_1e21_V_per_m2": 10.3, "asymmetry": 0.01, "Vzz_axis": "towards a neighbouring Si", "isotope": "17O", "quadrupole_coupling_size_MHz": 6.35, "highest_NQR_line_MHz": 1.91}, "O2": {"Vzz_1e21_V_per_m2": 10.1, "asymmetry": 0.04, "Vzz_axis": "along c (towards a neighbouring Si)", "isotope": "17O", "quadrupole_coupling_size_MHz": 6.25, "highest_NQR_line_MHz": 1.87}, "O3": {"Vzz_1e21_V_per_m2": 9.45, "asymmetry": 0.14, "Vzz_axis": "at 15° to its shortest bond (to Si)", "isotope": "17O", "quadrupole_coupling_size_MHz": 5.85, "highest_NQR_line_MHz": 1.75}}}, "ground_state": {"method": "r²SCAN", "program": "dft", "energy_above_hull_meV_per_atom": 23, "magnetic_order": "none"}, "notes_on_the_results": {"notes": ["By Löwdin's projections, O1's p orbital along the axis of Vzz holds 1.59 electrons, and the two across it 1.83 each on average; O2's p orbital along the axis of Vzz holds 1.60 electrons, and the two across it 1.83 each on average; O3's p orbital along the axis of Vzz holds 1.59 electrons, and the two across it 1.82 each on average. These counts move charge from anions to cations, so they compare only between sites with like neighbours, and to about 0.03 electron. In our tests such counts followed large changes of a gradient, but not always those of about 10%.", "Where the asymmetry is near 1, Vzz's sign and axis say little.", "The remaining notes are on the crystal's structure and ground state.", "The crystal lies 23 meV per atom above another structure of this formula, a measured one (COD 9005017) in space group P3_221."]}, "run_times": {"this_property": ["r²SCAN single point with electric field gradients (24 atoms, 5×5×5 k-mesh): 17 s on 4 vCPUs (Intel Xeon).", "r²SCAN single point (24 atoms, 5×5×5 k-mesh): 30 s on 4 vCPUs (Intel Xeon).", "Together these used 3.1 vCPU-minutes."]}}